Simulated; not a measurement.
{"formula": "Cu2In2Te3S", "space_group": "C2", "property": "refractive index and optical absorption", "method": {"name": "r²SCAN+rVV10 by independent particles, moved to HSE06's gap, without excitons, local fields, phonons or spin–orbit coupling", "program": "dft", "known_error": "In our tests on 54 crystals with direct gaps over 1.2 eV, it missed the refractive index measured below the gap by 3% on average, while Abbe numbers were about a quarter too high, and absorption near the edge was often only half the measured."}, "notes": ["The onsets share the error of HSE06's gap. In our tests on 80 compounds of Cu or Ag, HSE06 missed the measured gap by 0.35 eV on average, and was usually too narrow.", "The remaining notes are on the crystal's structure and ground state.", "The ground state's two gaps alone don't show whether spin–orbit coupling has inverted the bands.", "r²SCAN+rVV10 puts Cu's and Ag's filled d levels too high, so such a compound's gap is typically 0.6 to 1.1 eV too narrow, and can close.", "With spin–orbit coupling a gap in r²SCAN+rVV10 is usually too narrow, unless the bands are inverted, so it needn't be nearer the real one than the gap without."], "caution": "Some of these results are doubtful; see the notes after them.", "structure": {"cell": {"a": 13.473, "b": 6.014, "c": 6.04, "beta": 116.6}, "sites": [["Cu", "4c", 0.1131, 0, 0.8351], ["In", "4c", 0.1203, 0.4564, 0.3844], ["Te", "2a", 0, 0.759, 0], ["Te", "4c", 0.2492, 0.7257, 0.7884], ["S", "2b", 0, 0.2036, 0.5]], "relaxed_in": "r²SCAN+rVV10", "starting_structure": "a calculated one from the Open Quantum Materials Database"}, "values": {"refractive_index_at_long_wavelengths": 3.15, "electronic_permittivity": 9.93, "refractive_index_at_589_nm": 3.86, "refractive_index_at_589_nm_by_polarisation": {"at 45° from a": 3.76, "along b": 3.88, "at 19° from c": 3.93}, "birefringence_at_long_wavelengths": 0.132, "birefringence_at_589_nm": 0.17, "abbe_number": null, "onset_of_direct_absorption_at_1_per_μm_eV": 1.03, "onset_above_band_gap_eV": 0.04, "onset_of_direct_absorption_at_10_per_μm_eV": 2.02, "direct_absorption_at_589_nm_per_μm": 13, "efficiency_of_an_ideal_solar_cell_0.5_μm_thick_by_direct_absorption_percent": 29.9}, "ground_state": {"method": "r²SCAN+rVV10", "program": "dft", "energy_above_hull_meV_per_atom": 20, "magnetic_order": "none"}, "notes_on_the_results": {"notes": ["Every transition is moved up by 0.57 eV, which makes the least direct gap 0.99 eV, as in HSE06. That is also its band gap.", "The transition across r²SCAN+rVV10's least direct gap, at Γ, is allowed: its Kane energy 2|p|²/m is 2.40 eV, as a mean over polarisations. Another strong transition lies only 0.04 eV higher, and isn't counted.", "The polarisations' onsets lie close together: their spread, from where one reaches 1 per μm to where all do, is 0.05 eV.", "Up to 8 eV, the mean ε₂, smoothed, has peaks of 9.3 at 2.4 eV, 9.8 at 4.3 eV and 12 at 5.1 eV.", "Light of 589 nm lies above the direct gap, so the index there is the real part of a complex one, which we haven't tested and which can change fast with the wavelength. The mean index doesn't rise from 656 nm to 486, where it is 3.60 and 3.25, so it has no Abbe number.", "Sunlight (AM1.5G) offers 48.7 mA/cm² above the band gap of 0.99 eV, of which a film 500 nm thick on a mirror, with no reflection at its front, absorbs 46.3. With only the radiative loss of a perfect absorber with that gap, a film's efficiency would be 29.9%. That is as uncertain as the absorption near the edge.", "The shift exceeds the gap that it corrects, so the strength of the absorption near the edge is uncertain.", "Spin–orbit coupling, which is left out, narrows the least direct gap by 0.17 eV, and may move the onsets by as much."]}, "run_times": {"this_property": ["HSE06 single point with band energies (8 atoms, 75 k-points, bands at 1 k-point): 33 s on 16 vCPUs (AMD EPYC).", "HSE06 single point (8 atoms, 75 k-points): 2.6 min on 16 vCPUs (Intel Xeon).", "r²SCAN+rVV10 single point with independent-particle optics, 2 runs (8 atoms, 128 k-points): 51 s (1 k-point for the optics, 11 empty bands) and 16 min (40 empty bands) on 4 vCPUs (AMD EPYC).", "Together these used 1.9 vCPU-hours."]}}